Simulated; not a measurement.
{"formula": "La2Ag4Zn3In", "space_group": "P-4m2", "property": "orbital make-up of the electronic states", "method": {"name": "r²SCAN, with Löwdin's projections of the states", "program": "our DFT code", "known_error": "In our tests on 61 crystals, our DFT code and VASP agreed within 0.05 eV on a centre and 1 point on a share nine times in ten, but another choice of orbitals often changes a share by 10 to 60% of itself, and typically moves a centre by 0.1 eV, or by 0.3 for an early metal's d and 0.7 for a metal's p."}, "notes": ["Our DFT code projects the states on free atoms' orbitals, made orthogonal by Löwdin's method, and our own script averages over energy, so counts and shares are approximate.", "A shell's centre is the mean energy of the middle 80% of its filled states, over all its element's atoms, and its marks are the means around their 10% and 90% points. Its count includes its share of the bonds, so a formally empty shell has one too.", "In our tests against measurement (in arXiv:1505.05245 and arXiv:2007.11150), r²SCAN put the d states of Zn and Cd 1.6 to 3.2 eV too high.", "Energies are from the Fermi level, and states are counted down to −12 eV, or −17 for La 5d, Zn 3d, In 5s and In 5p. A shell may have gaps between its marks, so its centre is a mean and needn't be a level. Weight in a distant band can pull a mark far out, and the centre too.", "Densities of states are of both spins, and are converged to about 5%, except beside narrow peaks and in dips. Those at the Fermi level are averaged over about 0.1 eV, so beside a steep edge they take in its tail.", "The rest of the states lies in shells that aren't named, such as most elements' outer s, or in no orbital, as between the atoms. Most metals' empty p shells aren't projected on, so their neighbours' counts and shares take in part of that weight.", "The d shell of La is wide enough to take in part of the neighbours' states, so its weight in the filled states and at the Fermi level can be too high.", "The f shell of La is empty in the free atom, so its count is mixed in from other states, and its weight in the filled states and at the Fermi level depends much on the projection.", "These states are calculated without spin–orbit coupling, which would split In 5p."], "values": {"filled_shells": {"La 5d": {"electrons_per_atom": 2.3, "centre_eV": -1.97, "lower_mark_eV": -5.8, "upper_mark_eV": -0.2}, "La 4f": {"electrons_per_atom": 0.2, "centre_eV": -1.48, "lower_mark_eV": -5.4, "upper_mark_eV": -0.1}, "Ag 4d": {"electrons_per_atom": 9.8, "centre_eV": -5.14, "lower_mark_eV": -6.1, "upper_mark_eV": -4.3}, "Zn 3d": {"electrons_per_atom": 10.0, "centre_eV": -7.39, "lower_mark_eV": -7.5, "upper_mark_eV": -6.8}, "In 5s": {"electrons_per_atom": 1.4, "centre_eV": -5.63, "lower_mark_eV": -8.0, "upper_mark_eV": -1.7}, "In 5p": {"electrons_per_atom": 2.8, "centre_eV": -2.46, "lower_mark_eV": -6.1, "upper_mark_eV": -0.3}}, "states_at_the_fermi_level_per_eV_per_atom": 0.68, "mean_states_per_eV_per_atom_in_ranges_from_the_fermi_level": {"−1.5 to 0 eV": 0.48, "−0.3 to 0 eV": 0.67, "0 to 0.3 eV": 0.69, "0 to 1.5 eV": 0.56}, "shares_at_the_fermi_level_percent": {"La 5d": 42, "In 5p": 14, "La 4f": 4, "Ag 4d": 3, "In 5s": 1, "the rest": 36}, "states_at_the_fermi_level_per_eV_per_atom_of_its_element": {"La 5d": 1.43, "La 4f": 0.14, "Ag 4d": 0.056, "Zn 3d": 0.01, "In 5s": 0.045, "In 5p": 0.94}}, "structure": {"cell": {"a": 4.357, "c": 11.478}, "sites": [["La", "2g", 0, 0.5, 0.2435], ["Ag", "1a", 0, 0, 0], ["Ag", "1b", 0.5, 0.5, 0], ["Ag", "2g", 0, 0.5, 0.6466], ["Zn", "1c", 0.5, 0.5, 0.5], ["Zn", "2g", 0, 0.5, 0.8706], ["In", "1d", 0, 0, 0.5]], "relaxed_in": "r²SCAN", "starting_structure": "a calculated one from the Alexandria database"}, "ground_state": {"method": "r²SCAN", "program": "our DFT code", "energy_above_hull_meV_per_atom": 62, "magnetic_order": "none"}, "notes_on_the_results": {"notes": ["Within 1.5 eV of the Fermi level the density of states, per eV and atom and averaged over about 0.1 eV, is highest (0.77) at +0.35 eV. It stays above half of that from −1.23 to +1.13 eV. Within 1.5 eV of the Fermi level it is lowest (0.35) at −1.45 eV."]}, "run_times": {"this_property": ["Our DFT code, r²SCAN single point with density of states (10 atoms, 192 k-points, 1,350-point k-mesh for the density of states): 38 s on 16 vCPUs (AMD EPYC)."]}}